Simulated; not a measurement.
{"formula": "K2Sn2Se5", "space_group": "C2/c", "property": "Mössbauer parameters", "of": {"nucleus": "119Sn"}, "method": {"name": "r²SCAN+rVV10", "program": "dft", "known_error": "In our tests its isomer shifts missed 27 measured ones by 0.12 mm/s on average, and its splittings were typically a quarter off, and too large for tin(II)."}, "notes": ["The parameters are for atoms at rest. Velocities are for the γ ray of 23.87 keV. The splitting has the sign of eQVzz, for the excited level's tabulated quadrupole moment Q of −132 mb (Stone, IAEA, INDC(NDS)-0833, 2021).", "The isomer shift is against CaSnO₃ or SnO₂, from the density at the nucleus by a straight line that is fitted to the measured shifts of 27 sites. How well it ranks similar crystals hasn't been tested.", "Spin–orbit coupling is left out, which can move the gradients at and beside Sn. In our tests it moved some heavy elements' by next to nothing, and Bi's in Bi₂Se₃ by over half.", "Where the asymmetry is near 1, the signs and Vzz's axis say little.", "The remaining notes are on the crystal's structure and ground state.", "The gap in r²SCAN+rVV10 is typically 20 to 30% too narrow, by our tests."], "structure": {"cell": {"a": 11.564, "b": 8.068, "c": 12.033, "beta": 108.19}, "sites": [["K", "8f", 0.2331, 0.1656, 0.3193], ["Sn", "8f", 0.0946, 0.3453, 0.941], ["Se", "4e", 0, 0.8282, 0.25], ["Se", "8f", 0.0205, 0.3622, 0.1219], ["Se", "8f", 0.1948, 0.042, 0.0394]], "relaxed_in": "r²SCAN+rVV10", "starting_structure": "a calculated one from the Materials Project"}, "values": {"sites": {"Sn": {"isomer_shift_mm_per_s": 1.51, "quadrupole_splitting_mm_per_s": 0.53, "Vzz_1e21_V_per_m2": -5.63, "asymmetry": 0.91, "Vzz_axis": "at 36° to its shortest bond (to Se)"}}}, "ground_state": {"method": "r²SCAN+rVV10", "program": "dft", "energy_above_hull_meV_per_atom": 0, "magnetic_order": "none"}, "notes_on_the_results": {"notes": ["By Löwdin's projections, Sn's valence shell holds 1.26 s and 2.10 p electrons, of which the p orbital along the axis of Vzz holds 0.70 electrons, and the two across it 0.70 each on average. These counts move charge from anions to cations, so they compare only between sites with like neighbours, and to about 0.03 electron. In our tests an imbalance of under 0.2 electron followed the gradient poorly. In a few test crystals an s electron was worth about +3.6 mm/s of shift, and a p electron −0.4."]}, "run_times": {"this_property": ["r²SCAN+rVV10 single point with electric field gradients (18 atoms, 72 k-points): 18 s on 16 vCPUs (AMD EPYC).", "r²SCAN+rVV10 single point (18 atoms, 72 k-points): 24 s on 16 vCPUs (AMD EPYC).", "Together these used 11 vCPU-minutes."]}}